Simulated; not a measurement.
{"material": "amorphous SiO₂/largely crystalline HfO₂ with an oxide layer of 75% In and 25% Ta", "family": "dipole layers between amorphous silica and largely crystalline hafnia", "design": {"dopant": "Ta", "codopant": "In", "share": 75}, "added_cations_1e14_per_cm2": {"In": 5.44, "Ta": 1.81}, "method": "Learned potentials made this structure. NEP89 quenched the two films, and PET-MAD relaxed them, and then, with every mass set to 25 u, melted the middle of the stack at 5000 K, held it at 3200 K for 4.5 ps, cooled it to 1400 K in 9 ps and then to 100 K, and relaxed it. r²SCAN at 500 eV (PAW, Γ point, dipole correction) then relaxed it for up to 12 steps, towards 0.12 eV/Å. Atoms tagged 0 stayed where the potentials put them, and those tagged 2 moved as one body. The undoped stacks' and crystalline oxides' values were calculated beforehand in the DFT code, with the same PAW files. A threshold shift is the vacuum step of a blank, which is the same stack with a layer of HfO₂, less this stack's.", "check_against_measurements": "This method missed its check: for six elements, differences between mean shifts were 0.32 V off, where 0.25 was allowed and predicting no change gives 0.44. That supports a large change's direction, and not its size. The other quantities are unchecked. No measured shift was compared for In.", "limits": "There is no silicon channel, gate metal or fixed charge, and the layer was put at the interface by hand. The potentials have no explicit long-range electrostatics. PET-MAD's energies favour large dipoles more than r²SCAN's do, so it probably exaggerates differences between layers. The slab's free faces can set its gap. The melt's height is fixed by an assumed volume for each oxide, which the added thickness mostly repeats.", "note": "This is one small glass. Its step scatters from glass to glass by 0.6 to 1.2 V, depending on the layer, so only the mean of many is a prediction. A state's shares are as the DFT code divides it among the atoms, and another division would give other shares.", "zero_of_the_shifts": "The blank only adds HfO₂ to HfO₂, which should shift nothing, yet its vacuum step lies 0.26 ± 0.05 V from that of the stack with no layer, for an unknown cause. So the zero of these shifts is unsure by about that much, and those from the blank were mostly more negative than the measured ones. This layer's mean shift is negative from the blank and positive from the stack with no layer, so the calculation doesn't show which way it moves a threshold.", "threshold_shift_of_all_cells_V": {"mean": -0.159, "standard_error": 0.066, "cells": 127, "mean_from_the_stack_with_no_layer": 0.106}, "r2SCAN": {"vacuum_step_hafnia_less_silica_eV": -1.236, "slab_gap_eV": 3.0, "highest_filled_state_shares": {"O": 0.95, "Si": 0.0, "Hf": 0.02, "Ta": 0.0, "In": 0.02}, "lowest_empty_state_shares": {"O": 0.52, "Si": 0.02, "Hf": 0.04, "Ta": 0.04, "In": 0.38}, "threshold_shift_V": 0.44, "largest_force_left_eV_per_angstrom": 0.047, "dopants": {"In": {"effective_coordination_number": 4.57, "oxygen_bond_angstrom": 2.104, "share_of_its_oxygens_on_Si": 0.38, "share_of_its_oxygens_on_Hf": 0.48}, "Ta": {"effective_coordination_number": 5.56, "oxygen_bond_angstrom": 1.976, "share_of_its_oxygens_on_Si": 0.18, "share_of_its_oxygens_on_Hf": 0.64}}, "Si_O_Si_bridges": 43, "oxygens_on_one_Si": 10, "O_O_bonds": 0}, "structure_from_the_learned_potentials": {"cell_angstrom": [10.5, 10.5, 29.0], "elements": "O Si O O Si O O O Si O O O Si Si O O Si O O Si Si Si O O O O O O O Si Si O O Si O Si Si O Si O O O O O O O Si O O Si O Si O Si O Si O O O Si O O O Si O O Si Si O O O O O O Hf O O Hf O Hf O Hf O O Hf O O O O O O Hf O O Hf Hf O O Hf O Hf O O O O O O Hf Hf Hf O Hf O Hf Hf O Hf O O O O Hf O O O Hf Hf O O Hf O O O Hf O O Hf O O O Hf O O O O O Ta O In O O O O O O O In O In In O In In Ta O O", "tags": "1110100111100111100000000110110111001101000010001111101001101001000010112221222212112121221121211111221121111122211211221122122112221211122212211111111111111111111111", "positions_angstrom": [[0.334, 7.577, 14.71], [7.906, 9.072, 11.427], [5.98, 6.197, 9.019], [5.727, 4.44, 7.244], [2.849, 8.088, 11.006], [9.86, 3.636, 5.845], [4.069, 10.345, 7.583], [7.583, 7.83, 10.388], [2.002, 2.925, 12.824], [6.862, 3.867, 9.605], [6.823, 5.91, 16.311], [3.89, 1.062, 5.241], [5.192, 7.603, 6.029], [6.187, 1.11, 10.989], [0.803, 5.004, 10.043], [3.237, 5.694, 8.996], [1.663, 6.099, 9.199], [2.062, 2.992, 5.593], [9.553, 6.292, 6.003], [6.739, 4.906, 8.402], [4.602, 10.347, 6.038], [10.162, 10.208, 6.471], [0.714, 2.523, 7.781], [4.682, 3.587, 5.157], [3.867, 2.398, 7.499], [8.325, 8.689, 12.9], [2.269, 1.429, 12.227], [0.279, 1.008, 5.673], [9.014, 2.408, 9.153], [8.487, 8.628, 9.264], [3.622, 2.554, 5.88], [1.631, 7.419, 10.138], [5.184, 1.473, 12.24], [5.254, 0.688, 13.661], [6.201, 0.14, 6.206], [4.479, 6.776, 8.872], [0.035, 6.119, 14.132], [0.629, 1.194, 10.17], [4.22, 1.172, 8.525], [3.082, 1.182, 9.652], [7.399, 4.626, 5.269], [4.439, 8.884, 5.331], [8.222, 4.952, 7.716], [5.248, 6.187, 5.234], [5.572, 1.248, 9.471], [1.017, 6.368, 7.71], [5.783, 4.693, 5.652], [9.318, 7.638, 8.338], [0.083, 5.964, 12.502], [0.001, 4.726, 11.432], [2.37, 9.643, 11.126], [2.053, 0.689, 10.773], [6.749, 0.922, 14.445], [8.778, 4.847, 6.169], [6.671, 10.113, 11.334], [7.301, 9.563, 6.708], [8.658, 9.953, 5.93], [0.621, 3.441, 12.18], [1.391, 5.277, 14.722], [10.303, 7.266, 7.094], [7.487, 2.049, 11.232], [10.142, 0.188, 8.025], [4.367, 7.405, 7.399], [8.142, 3.168, 10.285], [7.586, 9.566, 8.311], [0.325, 8.695, 6.44], [10.347, 1.604, 8.792], [0.586, 2.57, 6.165], [8.986, 4.298, 11.07], [6.732, 8.081, 6.306], [9.14, 9.599, 10.429], [4.181, 7.883, 10.047], [8.747, 9.477, 21.829], [5.248, 6.754, 22.028], [1.748, 8.229, 23.414], [8.806, 1.228, 18.642], [3.49, 1.833, 23.838], [10.494, 0.392, 22.308], [5.241, 4.225, 21.831], [10.494, 5.641, 22.315], [8.589, 4.297, 18.552], [5.25, 8.228, 23.418], [4.328, 1.286, 14.9], [3.668, 4.108, 15.568], [6.996, 0.39, 22.315], [7.673, 8.101, 19.095], [6.993, 1.83, 23.843], [4.988, 2.984, 17.622], [10.498, 9.524, 23.781], [1.746, 6.754, 22.026], [10.121, 7.985, 20.036], [8.667, 2.858, 19.837], [1.744, 1.505, 22.022], [2.005, 0.188, 18.499], [8.742, 2.977, 23.419], [1.337, 9.054, 19.662], [3.29, 8.338, 19.931], [6.116, 9.081, 15.86], [8.602, 4.76, 16.495], [3.402, 5.601, 20.144], [1.742, 2.976, 23.415], [7.001, 9.524, 23.791], [0.41, 2.743, 19.32], [6.719, 2.786, 19.924], [3.497, 7.084, 23.838], [4.435, 6.415, 15.16], [10.391, 3.568, 16.494], [5.362, 4.177, 19.721], [0.287, 1.112, 17.946], [3.437, 6.922, 18.545], [10.494, 1.829, 23.839], [3.495, 5.641, 22.313], [8.746, 6.755, 22.027], [3.588, 1.526, 18.556], [1.68, 4.234, 19.72], [8.744, 1.507, 22.026], [0.441, 8.748, 16.332], [8.836, 8.848, 16.098], [3.5, 9.526, 23.789], [10.499, 7.082, 23.842], [3.469, 3.099, 19.771], [8.797, 9.694, 19.688], [5.253, 9.475, 21.833], [5.246, 1.503, 22.029], [6.954, 5.577, 20.195], [8.748, 8.228, 23.416], [6.995, 5.64, 22.316], [0.056, 5.398, 20.194], [2.064, 4.938, 17.775], [3.495, 0.391, 22.312], [6.985, 4.272, 23.792], [1.752, 9.476, 21.828], [5.152, 0.354, 17.971], [5.242, 2.978, 23.417], [6.947, 10.428, 20.214], [0.059, 0.179, 20.277], [5.191, 9.497, 19.637], [8.736, 4.227, 21.834], [6.999, 7.08, 23.843], [1.742, 4.225, 21.832], [8.849, 6.35, 19.455], [10.487, 4.272, 23.789], [3.49, 4.276, 23.79], [3.846, 0.388, 20.208], [3.187, 3.979, 12.598], [4.932, 9.64, 13.44], [5.29, 4.663, 16.376], [1.72, 7.837, 17.872], [7.17, 7.818, 17.096], [9.242, 5.403, 14.741], [2.192, 2.178, 17.031], [6.866, 3.475, 16.036], [3.088, 7.416, 12.468], [0.391, 0.323, 16.022], [4.899, 5.417, 18.054], [9.148, 6.478, 17.486], [4.308, 8.488, 15.003], [1.713, 2.627, 14.43], [2.277, 0.782, 15.177], [3.238, 5.715, 13.603], [5.076, 8.03, 18.183], [5.982, 1.494, 16.387], [7.696, 9.535, 14.569], [1.712, 3.915, 16.166], [10.249, 9.587, 18.133], [2.459, 9.269, 15.519]]}, "structure_after_r2SCAN": {"cell_angstrom": [10.5, 10.5, 29.0], "elements": "O Si O O Si O O O Si O O O Si Si O O Si O O Si Si Si O O O O O O O Si Si O O Si O Si Si O Si O O O O O O O Si O O Si O Si O Si O Si O O O Si O O O Si O O Si Si O O O O O O Hf O O Hf O Hf O Hf O O Hf O O O O O O Hf O O Hf Hf O O Hf O Hf O O O O O O Hf Hf Hf O Hf O Hf Hf O Hf O O O O Hf O O O Hf Hf O O Hf O O O Hf O O Hf O O O Hf O O O O O Ta O In O O O O O O O In O In In O In In Ta O O", "tags": "1110100111100111100000000110110111001101000010001111101001101001000010112221222212112121221121211111221121111122211211221122122112221211122212211111111111111111111111", "positions_angstrom": [[-0.022, 7.646, 14.493], [7.859, 9.08, 11.394], [5.981, 6.192, 9.03], [5.727, 4.44, 7.244], [2.819, 8.084, 10.992], [9.86, 3.636, 5.845], [4.069, 10.345, 7.583], [7.523, 7.853, 10.347], [1.746, 2.911, 12.677], [6.775, 3.788, 9.533], [6.545, 5.99, 16.135], [3.89, 1.062, 5.241], [5.192, 7.603, 6.029], [6.169, 1.144, 10.948], [0.781, 4.943, 9.944], [3.249, 5.678, 8.98], [1.671, 6.059, 9.176], [2.062, 2.992, 5.593], [9.553, 6.292, 6.003], [6.739, 4.906, 8.402], [4.602, 10.347, 6.038], [10.162, 10.208, 6.471], [0.714, 2.523, 7.781], [4.682, 3.587, 5.157], [3.867, 2.398, 7.499], [8.238, 8.645, 12.86], [2.14, 1.395, 12.207], [0.279, 1.008, 5.673], [8.996, 2.392, 9.114], [8.478, 8.624, 9.254], [3.622, 2.554, 5.88], [1.627, 7.34, 10.166], [5.104, 1.638, 12.082], [4.964, 0.832, 13.492], [6.201, 0.14, 6.206], [4.479, 6.776, 8.872], [-0.239, 6.178, 13.921], [0.617, 1.181, 10.149], [4.22, 1.172, 8.525], [3.098, 1.185, 9.67], [7.399, 4.626, 5.269], [4.439, 8.884, 5.331], [8.222, 4.952, 7.716], [5.248, 6.187, 5.234], [5.599, 1.221, 9.413], [1.017, 6.368, 7.71], [5.783, 4.693, 5.652], [9.318, 7.638, 8.338], [-0.037, 5.988, 12.304], [-0.121, 4.728, 11.276], [2.297, 9.614, 11.048], [2.03, 0.667, 10.739], [6.448, 0.952, 14.309], [8.778, 4.847, 6.169], [6.635, 10.152, 11.372], [7.301, 9.563, 6.708], [8.658, 9.953, 5.93], [0.359, 3.374, 12.008], [1.103, 5.362, 14.555], [10.303, 7.266, 7.094], [7.499, 2.044, 11.198], [10.142, 0.188, 8.025], [4.367, 7.405, 7.399], [8.087, 3.157, 10.208], [7.586, 9.566, 8.311], [0.325, 8.695, 6.44], [10.347, 1.604, 8.792], [0.586, 2.57, 6.165], [8.854, 4.404, 10.878], [6.732, 8.081, 6.306], [9.114, 9.594, 10.426], [4.164, 7.861, 10.065], [8.371, 9.574, 21.553], [4.872, 6.852, 21.752], [1.373, 8.326, 23.138], [8.431, 1.328, 18.354], [3.114, 1.93, 23.562], [10.119, 0.489, 22.032], [4.865, 4.322, 21.555], [10.119, 5.738, 22.039], [8.199, 4.367, 18.274], [4.874, 8.325, 23.142], [4.047, 1.46, 14.714], [3.333, 4.174, 15.365], [6.62, 0.488, 22.039], [7.335, 8.177, 18.797], [6.618, 1.927, 23.567], [4.72, 3.111, 17.45], [10.122, 9.621, 23.505], [1.37, 6.851, 21.75], [9.761, 8.081, 19.766], [8.303, 2.948, 19.579], [1.369, 1.602, 21.746], [1.646, 0.299, 18.268], [8.366, 3.074, 23.143], [0.976, 9.16, 19.406], [2.932, 8.435, 19.67], [5.715, 8.949, 15.381], [8.294, 4.836, 16.232], [3.027, 5.707, 19.876], [1.366, 3.074, 23.139], [6.625, 9.621, 23.515], [0.055, 2.838, 19.054], [6.369, 2.879, 19.728], [3.122, 7.182, 23.562], [4.243, 6.406, 14.939], [10.045, 3.568, 16.27], [5.012, 4.269, 19.449], [-0.071, 1.219, 17.674], [3.075, 7.036, 18.284], [10.118, 1.927, 23.563], [3.12, 5.738, 22.037], [8.371, 6.852, 21.751], [3.243, 1.615, 18.316], [1.316, 4.325, 19.463], [8.369, 1.605, 21.75], [0.084, 8.82, 16.109], [8.454, 8.969, 15.966], [3.124, 9.624, 23.513], [10.123, 7.179, 23.566], [3.1, 3.196, 19.508], [8.434, 9.781, 19.401], [4.877, 9.572, 21.557], [4.87, 1.601, 21.753], [6.585, 5.676, 19.91], [8.373, 8.325, 23.14], [6.619, 5.737, 22.04], [-0.315, 5.48, 19.923], [1.692, 5.042, 17.53], [3.119, 0.488, 22.036], [6.61, 4.37, 23.516], [1.376, 9.573, 21.552], [4.799, 0.436, 17.697], [4.866, 3.076, 23.141], [6.582, 10.511, 19.934], [-0.326, 0.286, 20.01], [4.835, 9.594, 19.375], [8.36, 4.324, 21.558], [6.624, 7.178, 23.567], [1.366, 4.323, 21.556], [8.507, 6.44, 19.15], [10.112, 4.37, 23.512], [3.115, 4.373, 23.513], [3.488, 0.478, 19.943], [2.896, 3.976, 12.356], [4.458, 9.875, 13.12], [4.979, 4.79, 16.139], [1.357, 7.937, 17.622], [6.711, 7.926, 16.836], [8.958, 5.425, 14.456], [1.882, 2.256, 16.808], [6.531, 3.586, 15.741], [3.04, 7.46, 12.502], [0.109, 0.384, 15.768], [4.532, 5.536, 17.798], [8.917, 6.523, 17.208], [3.905, 8.456, 14.465], [1.417, 2.684, 14.266], [2.024, 0.798, 14.944], [3.002, 5.6, 13.497], [4.736, 8.134, 17.934], [5.695, 1.648, 16.208], [7.397, 9.598, 14.371], [1.364, 3.961, 15.971], [9.918, 9.7, 17.886], [2.144, 9.279, 15.231]]}, "run_times": ["melt and quench of 2 cells with the learned potential PET-MAD, 64 runs (166 atoms): 2,047 to 6,101 s each on 4 vCPUs (AMD EPYC, Intel Xeon).", "r²SCAN relaxation, 128 runs (166 atoms): 127 to 1,337 s each on 16 vCPUs (AMD EPYC, Intel Xeon).", "HSE06 single point, 4 runs (166 atoms): 655 to 1,292 s each on 16 vCPUs (AMD EPYC, Intel Xeon)."]}